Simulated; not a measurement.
{"formula": "Fe4O5F3", "space_group": "P-1", "property": "effective masses", "method": {"name": "r²SCAN+U without spin–orbit coupling or phonons, as the bare bands' conductivity masses, averaged over each edge's carriers at 300 K", "program": "The DFT code and BoltzTraP2 26.3.1", "known_error": "We have no test on magnets, whose masses depend strongly on the functional and the U."}, "notes": ["A carrier's mass is the harmonic mean over directions.", "The distance to the next band is the least at one k-point, among the states within 0.1 eV of the edge.", "A density-of-states mass is that of one band with both spins which would hold as many carriers.", "The moments are held in their order, which a real crystal may have lost at 300 K. Another order, even of nearly the same energy, can halve or double a heavy mass.", "These masses can depend strongly on the U, and with the same U two codes differed by a quarter in one of our tests. Real carriers in such a crystal may hop as small polarons, which are left out.", "Coordinates of k are in the reciprocal axes of the conventional cell.", "The remaining notes are on the crystal's structure and ground state.", "In our tests on oxides, the gap in r²SCAN with a U missed measured ones by 0.5 eV on average, and was about as often too wide as too narrow.", "r²SCAN+U can choose the wrong magnetic order, or give one to a crystal that really has none."], "caution": "Some of these results are doubtful; see the notes after them.", "structure": {"cell": {"a": 4.626, "b": 5.495, "c": 10.158, "alpha": 95.54, "beta": 90.14, "gamma": 91.53}, "sites": [["Fe", "1a", 0, 0, 0], ["Fe", "1e", 0.5, 0.5, 0], ["Fe", "1f", 0.5, 0, 0.5], ["Fe", "1g", 0, 0.5, 0.5], ["Fe", "2i", 0.0271, 0.2538, 0.7394], ["Fe", "2i", 0.4349, 0.772, 0.7546], ["O", "2i", 0.1899, 0.532, 0.6627], ["O", "2i", 0.1884, 0.261, 0.925], ["O", "2i", 0.1954, 0.755, 0.43], ["O", "2i", 0.2872, 0.7751, 0.9303], ["O", "2i", 0.3045, 0.0369, 0.6712], ["F", "2i", 0.2077, 0.0267, 0.1809], ["F", "2i", 0.3003, 0.2611, 0.415], ["F", "2i", 0.3156, 0.5161, 0.1788]], "relaxed_in": "r²SCAN+U (U = 2.5 eV on Fe)", "starting_structure": "a calculated one from the Materials Project"}, "values": {"electron_mass_mₑ": 1.2, "electron_masses_by_direction_mₑ": {"at 3° from b": 0.45, "at 4° from the normal to the bc plane": 3.0, "at 2° from the normal to the ab plane": 35}, "electron_density_of_states_mass_mₑ": 1.5, "effective_density_of_conduction_states_at_300_K_per_cm3": 4.5e+19, "conduction_bottom_at": "zone-boundary point k = (0, 0.5, −0.5)", "distance_to_the_next_conduction_band_of_its_spin_eV": 0.57, "distance_to_the_conduction_bottom_of_the_other_spin_eV": 1.26, "hole_mass_mₑ": 2.2, "hole_masses_by_direction_mₑ": {"at 2° from [10−1]": 1.1, "at 22° from [110]": 3.5, "at 19° from [1−10]": 9.8}, "hole_density_of_states_mass_mₑ": 3.0, "effective_density_of_valence_states_at_300_K_per_cm3": 1.3e+20, "valence_top_at": "near k = (0.4, 0.16, −0.06)", "distance_to_the_next_valence_band_of_its_spin_eV": 0.16, "distance_to_the_valence_top_of_the_other_spin_eV": 0.12}, "ground_state": {"method": "r²SCAN+U", "program": "dft", "energy_above_hull_meV_per_atom": 83, "magnetic_order": "ferrimagnetic"}, "notes_on_the_results": {"notes": ["The gap of these bands, 0.24 eV, is well under HSE06's, 1.15, but HSE06 can overstate the gaps of such compounds, so either may be the nearer.", "The real crystal may be a metal, without these band edges.", "The remaining notes are on the crystal's structure and ground state.", "Another structure of this formula, one from the Materials Project in space group Amm2, lies 18 meV per atom below the crystal."]}, "run_times": {"this_property": ["r²SCAN+U single point with band energies, 6 runs (24 atoms, 144 k-points, spin-polarised): from 34 s (bands at 1 k-point) to 1.9 min (bands at 320 k-points) on 16 vCPUs, summing to 8.1 min.", "BoltzTraP2, band interpolation and Boltzmann transport (24 atoms, 8 bands, 630 irreducible k-points): 9 s on 4 vCPUs (AMD EPYC).", "Together these used 2.2 vCPU-hours."]}}